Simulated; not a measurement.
{"formula": "Sr(BF4)2", "space_group": "P-3m1", "property": "band gap under pressure", "method": {"name": "r²SCAN+rVV10, from cells of slightly less and more volume with the shape and atoms relaxed, at 0 K", "program": "dft", "known_error": "In our tests of r²SCAN on nine mostly stiff crystals without moments, the gap's dE/d ln V was on average 1.0 eV from the measured one and its dE/dP 7 meV per GPa, though a soft crystal's error per GPa can be many times that."}, "notes": ["Its molecules, chains or layers are only weakly bound to one another, so the modulus, and any slope per GPa, is rough.", "The remaining notes are on the crystal's structure and ground state.", "The gap of a halide in r²SCAN+rVV10 is typically 25 to 35% too narrow, by our tests."], "caution": "Some of these results are doubtful; see the notes after them.", "structure": {"cell": {"a": 5.799, "c": 4.705}, "sites": [["Sr", "1a", 0, 0, 0], ["B", "2d", "1/3", "2/3", 0.3863], ["F", "2d", "1/3", "2/3", 0.6772], ["F", "6i", 0.2019, 0.7981, 0.2799]], "relaxed_in": "r²SCAN+rVV10", "starting_structure": "a calculated one from the Alexandria database"}, "values": {"gap_slope_with_pressure_meV_per_GPa": 111, "gap_slope_with_log_volume_eV": -2.87, "least_direct_gap_slope_with_log_volume_eV": -4.01, "hydrostatic_bulk_modulus_GPa": 25.8}, "ground_state": {"method": "r²SCAN+rVV10", "program": "dft", "energy_above_hull_meV_per_atom": 42, "band_gap_eV": 8.61, "magnetic_order": "none"}, "notes_on_the_results": {"notes": ["With 2% less and more volume (steps of 0.02 in ln V), and the shape and atoms relaxed, the pressure changes by +0.58 and −0.45 GPa, which is a bulk modulus of 25.8 GPa. Each 1% of volume changes a by 0.14% and c by 0.73%.", "The r²SCAN+rVV10 gap changes by +58 meV when squeezed and by −57 meV when stretched, so dE/d ln V is −2.87 eV and dE/dP is 111.4 meV per GPa.", "The least direct gap changes by +82 meV when squeezed and by −79 meV when stretched, so its dE/d ln V is −4.01 eV and its dE/dP is 155.6 meV per GPa.", "In this method a strain lowers the structure's energy, so it is mechanically unstable, and these results are for it with its symmetry kept.", "The remaining notes are on the crystal's structure and ground state.", "The crystal's relaxation moved far from the starting structure.", "The crystal lies 42 meV per atom above another structure of this formula, one built by analogy with a form of BaB₂F₈, in space group C2/m.", "Another structure of this formula, in space group Pbca, lies 38 meV per atom below the crystal."]}, "run_times": {"this_property": ["r²SCAN+rVV10 relaxation in a fixed cell, 5 runs (11 atoms, 384 k-points): from 6 s (1 step) to 10 s (5 steps) on 16 vCPUs (AMD EPYC), summing to 39 s.", "r²SCAN+rVV10 single point with band energies, 3 runs (11 atoms, 80 k-points): from 6 s to 8 s (both of those: bands at 50 k-points) on 4 vCPUs (AMD EPYC), summing to 21 s.", "Together these used 12 vCPU-minutes."]}}